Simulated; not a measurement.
{"formula": "Sn2Sb2Se5", "space_group": "P-3m1", "property": "phonon spectrum", "method": {"name": "harmonic phonons by finite displacements in r²SCAN+rVV10", "program": "The DFT code for the forces and phonopy 4.13 for the interpolation, with our own scripts for the force constants and sums", "known_error": "In our tests of r²SCAN on insulators without moments, the highest optical frequency at Γ, without any longitudinal shift, was typically 1.3% from the measured one (91 crystals) and the entropy at 298 K 1.2% (62), with nine in ten within about 6 and 4%, but one soft polar mode was 30% too low."}, "notes": ["The force constants are from frozen waves at 4 distinct wavevectors, on a superlattice that is at least 8 Å across. The softest waves were calculated again with more k-points.", "The band gap in r²SCAN+rVV10 is too small for Born charges, so the LO–TO splitting is left out near Γ, and the top of each band of modes may be too low. So may the highest frequency, and any gap between the bands may be too wide or not be real.", "The sums over the modes are given whether or not the crystal survives to each temperature, and leave out anharmonicity and thermal expansion.", "An instability between the calculated wavevectors could be missed, as could a weak one to a uniform strain.", "The Debye temperature is that of a Debye spectrum with the same mean frequency, and can lie far from the usual one, which rests on the sound waves.", "The dispersion's lines are in the reciprocal axes of the conventional cell, and run from Γ up to the wave that doubles the primitive cell. A point with * is interpolated, which is least sure for the lowest branches, and can make a real mode imaginary. On a superlattice under 10 Å across, a low mode with * can be off by half or more, as one was in our test of HfVGe. Without the LO–TO splitting, its longitudinal modes may be too low at ζ = 0, and any interpolated point is less sure.", "The values leave out spin–orbit coupling.", "The remaining notes are on the crystal's structure and ground state.", "The ground state's two gaps alone don't show whether spin–orbit coupling has inverted the bands."], "caution": "Some of these results are doubtful; see the notes after them.", "values": {"has_imaginary_modes": false, "highest_frequency_cm-1": 193, "optical_frequencies_at_gamma_cm-1": [27, 27, 37, 37, 49, 49, 51, 66, 66, 79, 96, 96, 114, 114, 118, 125, 131, 131, 135, 135, 148, 166, 190, 193], "frequencies_at_zone_boundary_cm-1": {"A": [13, 13, 21, 24, 24, 41, 48, 48, 59, 59, 66, 66, 83, 85, 85, 117, 117, 117, 132, 132, 134, 134, 148, 157, 165, 191, 192], "M": [26, 45, 51, 52, 58, 62, 66, 66, 69, 74, 75, 76, 87, 87, 97, 103, 108, 112, 124, 125, 131, 134, 135, 141, 144, 171, 174], "L": [27, 37, 53, 54, 55, 63, 64, 69, 70, 71, 73, 85, 88, 89, 92, 103, 103, 110, 126, 128, 130, 135, 136, 140, 144, 172, 173]}, "dispersion_cm-1": {"(ζ, 0, 0)": {"ζ = 0": [0, 0, 0, 27, 27, 37, 37, 49, 49, 51, 66, 66, 79, 96, 96, 114, 114, 118, 125, 131, 131, 135, 135, 148, 166, 190, 193], "ζ = 1/4*": [34, 41, 45, 47, 57, 61, 62, 68, 80, 87, 90, 93, 99, 101, 104, 105, 113, 116, 117, 119, 122, 127, 128, 130, 141, 169, 174], "ζ = 1/2": [26, 45, 51, 52, 58, 62, 66, 66, 69, 74, 75, 76, 87, 87, 97, 103, 108, 112, 124, 125, 131, 134, 135, 141, 144, 171, 174]}, "(ζ, ζ, 0)": {"ζ = 0": [0, 0, 0, 27, 27, 37, 37, 49, 49, 51, 66, 66, 79, 96, 96, 114, 114, 118, 125, 131, 131, 135, 135, 148, 166, 190, 193], "ζ = 1/3*": [47, 47, 52, 59, 69, 69, 81, 87, 87, 93, 103, 103, 104, 110, 110, 114, 114, 115, 116, 116, 116, 116, 120, 120, 120, 151, 151], "ζ = 1/2": [26, 45, 51, 52, 58, 62, 66, 66, 69, 74, 75, 76, 87, 87, 97, 103, 108, 112, 124, 125, 131, 134, 135, 141, 144, 171, 174]}, "(0, 0, ζ)": {"ζ = 0": [0, 0, 0, 27, 27, 37, 37, 49, 49, 51, 66, 66, 79, 96, 96, 114, 114, 118, 125, 131, 131, 135, 135, 148, 166, 190, 193], "ζ = 1/4*": [9, 9, 14, 26, 26, 45, 45, 46, 51, 51, 66, 66, 81, 91, 91, 116, 116, 117, 131, 131, 134, 134, 140, 148, 167, 190, 193], "ζ = 1/2": [13, 13, 21, 24, 24, 41, 48, 48, 59, 59, 66, 66, 83, 85, 85, 117, 117, 117, 132, 132, 134, 134, 148, 157, 165, 191, 192]}}, "density_of_states": {"bin_width_cm-1": 10, "percent_of_modes": [0, 0, 1, 3, 7, 7, 9, 8, 6, 9, 11, 10, 12, 7, 2, 2, 4, 2, 1, 0]}, "mean_frequency_cm-1": 98, "mean_frequency_by_element_cm-1": {"Sn": 80, "Sb": 84, "Se": 110}, "debye_temperature_of_the_mean_frequency_K": 187, "widest_gap_cm-1": 0, "zero_point_energy_meV_per_atom": 18.1, "vibrational_free_energy_meV_per_atom": {"50 K": 17, "100 K": 9, "200 K": -21, "298 K": -63, "600 K": -237, "1000 K": -528}, "vibrational_entropy_J_per_K_mol_atoms": {"50 K": 8.3, "100 K": 20.6, "200 K": 36.3, "298 K": 46.0, "600 K": 63.2, "1000 K": 75.9}, "isochoric_heat_capacity_J_per_K_mol_atoms": {"50 K": 13.7, "100 K": 20.9, "200 K": 23.8, "298 K": 24.4, "600 K": 24.8, "1000 K": 24.9}, "isochoric_specific_heat_at_298_K_J_per_g_K": 0.251, "mean_on_site_force_constant_N_per_m": {"Sn": 50, "Sb": 65, "Se": 60}, "rms_displacement_along_one_axis_at_298_K_Å": {"Sn": 0.124, "Sb": 0.139, "Se": 0.113}, "rms_displacement_along_one_axis_at_0_K_Å": {"Sn": 0.045, "Sb": 0.046, "Se": 0.047}, "rms_displacement_by_axis_at_298_K_Å": {"Sn": {"c": 0.147, "perpendicular to c": 0.112}, "Sb": {"c": 0.157, "perpendicular to c": 0.128}, "Se": {"c": 0.13, "perpendicular to c": 0.103}}}, "measured": ["Measured on Sn2Sb2Se5 (phase not stated): standard entropy 396.8 J/(mol K), or 44.09 J/(K·mol of atoms) (298 K, EMF).", "Measured on Sn2Sb2Se5 (phase not stated): standard entropy 396.8 J/(mol K) (298 K, EMF)."], "structure": {"cell": {"a": 4.113, "c": 16.597}, "sites": [["Sn", "2d", "1/3", "2/3", 0.1087], ["Sb", "2c", 0, 0, 0.3274], ["Se", "1a", 0, 0, 0], ["Se", "2d", "1/3", "2/3", 0.4166], ["Se", "2d", "1/3", "2/3", 0.7857]], "relaxed_in": "r²SCAN+rVV10", "starting_structure": "a calculated one, made by putting other elements into a structure from the Materials Project or the Crystallography Open Database and relaxing it with the learned potential PET-OMat"}, "ground_state": {"method": "r²SCAN+rVV10", "program": "dft", "energy_above_hull_meV_per_atom": 30, "magnetic_order": "none"}, "notes_on_the_results": {"notes": ["With so small a gap the electrons are smeared by 0.15 eV, as a metal's are, which can put some of them across it.", "The zone's boundary is listed only where a wave doubles the cell. The softest mode there has 37% of its kinetic energy on Sb, 35% on Sn and 28% on Se, and moves the atoms mostly perpendicular to c.", "The spectrum has no gap wider than 6 cm⁻¹.", "The displacements are rough, since they rest on long waves that slide layers, chains or molecules past one another.", "The remaining notes are on the crystal's structure and ground state.", "In r²SCAN+rVV10, a gap as narrow as this crystal's is often half the real one, or less."]}, "run_times": {"this_property": ["r²SCAN+rVV10 single point (9 atoms, 288 k-points): 20 s on 4 vCPUs (AMD EPYC).", "r²SCAN+rVV10 single point, 42 runs: from 12 s (9 atoms, 784 k-points) to 1.8 min (18 atoms, 392 k-points) on 16 vCPUs (AMD EPYC), summing to 30 min.", "phonopy, phonon spectrum and thermal properties from given force constants (9 atoms): 2 s on 4 vCPUs (AMD EPYC).", "phonopy, phonon density of states from given force constants (9 atoms): 1 s on 4 vCPUs (AMD EPYC).", "phonopy, phonon dispersion from given force constants (9 atoms): 2 s on 4 vCPUs (AMD EPYC).", "Together these used 8.1 vCPU-hours."]}}